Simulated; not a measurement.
{"formula": "MnFe2F6", "space_group": "P4_2/mnm", "property": "electronic permittivity and Born charges", "method": {"name": "HSE06 perturbation theory, with the ions held, on the structure from r²SCAN+U (U = 1.7 eV on Mn and 2.5 eV on Fe), in its magnetic order", "program": "dft", "known_error": "In our tests of HSE06 on 15 magnetic insulators, beside four in which it gave no value or didn't finish, the electronic permittivity was typically 6% from the measured one, and no crystal's mean error was much over 10%, except in two compounds of Eu, whose values were 20 and 51% too high."}, "notes": ["The indices and the reflectance, at normal incidence, hold well below the gap and above the vibrations, and the polarisability is by Clausius and Mossotti's relation. A single permittivity is a mean over directions, and the single index and the reflectance follow from the mean electronic permittivity. The principal indices are listed lowest first, and the birefringence is their spread.", "Tensors have x along a and y in the plane of a and b, and a Born tensor is that of the atom at its site's listed position, with a row for each direction of the field. An element's sites are numbered in the structure's order.", "The structure's stability wasn't tested in HSE06.", "The remaining notes are on the crystal's structure and ground state.", "In our tests on five chlorides and bromides, the gap in r²SCAN with a U was up to 1.5 eV too narrow. We have tested no fluoride, whose gap may be several eV too narrow.", "r²SCAN+U can choose the wrong magnetic order, or give one to a crystal that really has none."], "structure": {"cell": {"a": 4.768, "c": 9.95}, "sites": [["Mn", "2a", 0, 0, 0], ["Fe", "4e", 0, 0, 0.3334], ["F", "4f", 0.3071, 0.3071, 0], ["F", "8j", 0.2986, 0.2986, 0.3322]], "relaxed_in": "r²SCAN+U (U = 1.7 eV on Mn and 2.5 eV on Fe)", "starting_structure": "a calculated one from the Alexandria database"}, "values": {"electronic_permittivity": 2.36, "refractive_index": 1.54, "principal_refractive_indices": [1.53, 1.53, 1.545], "birefringence": 0.015, "reflectance_below_the_gap": 0.045, "electronic_polarisability_Å3_per_formula_unit": 8.41, "electronic_permittivity_tensor": [[2.34, 0, 0], [0, 2.34, 0], [0, 0, 2.39]], "born_charges_e": [{"site": "Mn", "mean": 2.38, "tensor": [[2.31, 0.19, 0], [0.19, 2.31, 0], [0, 0, 2.52]]}, {"site": "Fe", "mean": 2.29, "tensor": [[2.26, 0.33, 0], [0.33, 2.26, 0], [0, 0, 2.36]]}, {"site": "F1", "mean": -1.15, "tensor": [[-1.11, -0.38, 0], [-0.38, -1.11, 0], [0, 0, -1.22]]}, {"site": "F2", "mean": -1.17, "tensor": [[-1.15, -0.45, 0.02], [-0.45, -1.15, 0.02], [0.02, 0.02, -1.2]]}]}, "ground_state": {"method": "r²SCAN+U", "program": "dft", "energy_above_hull_meV_per_atom": 2, "magnetic_order": "antiferromagnetic"}, "run_times": {"this_property": ["HSE06 single point (18 atoms, 18 k-points, spin-polarised): 1.7 min on 16 vCPUs (AMD EPYC).", "HSE06 DFPT permittivity and Born charges with their ground state (18 atoms, 18 k-points, further k-points of its own for the field's response, spin-polarised): 6.7 min on 16 vCPUs (AMD EPYC).", "Together these used 2.2 vCPU-hours."]}}